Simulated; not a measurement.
{"material": "amorphous TeO₂", "defect": "C in place of O", "method": "These results are calculated by density functional theory, in the hybrid HSE06 unless a key names another functional. The film is modelled by 6 periodic cells, with no surface, which were chosen from 8 for a low energy and a wide gap. First the learned potential PET-MAD-S 1.6 quenched them from the melt at about 50 K/ps, with springs to keep hot anions from pairing. r²SCAN then aged each by keeping whichever of over 100 local disturbances lowered it, and r²SCAN+rVV10 relaxed it to zero stress. Plain r²SCAN then relaxed its atoms once more. Each site is a random O atom of a cell. The film only relaxes about the defect, and isn't melted or annealed with it, so an impurity that was there during growth may be bonded otherwise. Our plane-wave PAW DFT code relaxed each charge at fixed volume and spin, first in r²SCAN (500 eV) from distorted starts and from the neighbouring charges' structures, and then in HSE06 (450 eV) from the best of those, at Γ. Spin–orbit coupling and zero-point motion are left out. Charged cells have Kumagai and Oba's correction, and vertical levels that of Gake et al., both in our own code, with the film's dielectric constants from perturbation theory in r²SCAN, at Γ in one to three of its cells.", "known_error": "In our tests, mostly on vacancies, H and main-group guests in oxides and nitrides, a site's thermodynamic level in HSE06 moved by 0.05 eV in VASP at the same structures (root mean square), by 0.2 in a cell four times as large, and by 0.2 with 60% more starts, which moved a mean of six sites by 0.1. Most hardly moved, and a few by 1 eV or more. Those starts moved HSE06's vertical levels by 0.4 eV, and formation energies in both HSE06 and r²SCAN by 0.2, apart from two sites in Si₃N₄. Where we compared them, HSE06's gaps of such cells lay from about 1.5 eV under measured ones (SiO₂ and AlN) to about 1 over (Nb₂O₅), so whether a level near an edge is in a real film's gap isn't settled.", "check_against_measurements": "In HSE06, eleven vertical levels in amorphous oxides were 0.9 eV from measured absorption, photoemission and detrapping energies (root mean square), which misses our bar of 0.6, though an absorption also has the attraction that these leave out. The error in a change was 1.2 eV, against 2.1 for predicting none. HSE06's thermodynamic levels in two silicate glasses failed against redox potentials in melts: under 80% of pairs were in order, and changes were worse than predicting none. A melt compensates each charge and these cells don't, and the errors follow the defect's charge, by about 1 eV for each unit.", "definitions": "A level is the Fermi level at which two relaxed charges are equal in energy, whatever barrier lies between them. A vertical level keeps the atoms of its first charge, and has no attraction between electron and hole. Each method's edges are its own highest filled and lowest empty levels of the same cell with nothing added. They can be tail states, and they and the film's own traps can lie on the miscoordinated atoms that a fast quench leaves. U is the level at which a charge gains an electron less that at which it loses one. It is given only at sites where every carrier is on or beside the defect, so its mean needn't be the difference of the mean levels. A carrier counts as spread if under about half of it lies in a sphere of 15 atoms' volume. So small a cell can't hold a shallow, hydrogen-like state. A state with no unpaired electron is spin-restricted. Each method has its own state of each charge, which is the lowest that it found, except that one with a spread carrier has to be 0.7 eV lower to count, and one with a carrier trapped elsewhere 0.5 eV. Charges that weren't tried can be lower, as the film itself can trap further carriers. A bond is any contact within 0.45 Å of the covalent radii's sum that no third atom bridges at over 80°. Formation energies have the Fermi level at the method's own valence edge, and exchange atoms with graphite and O₂ molecules. They leave out what the glass itself gained, where undoing the defect shows a gain. An atom's spin or share is that in its Voronoi cell.", "charges_tried": ["+2", "+1", "0", "−1", "−2"], "site": "3 of 6", "place_angstrom": [3.32, 7.07, 8.17], "bonds_of_the_O_that_was_there_in_r2scan": "Te at 1.83 Å", "the_host_cells_atoms_by_number_of_bonds_in_r2scan": {"O": {"1": 4, "2": 59, "3": 5}, "Te": {"3": 6, "4": 21, "5": 7}}, "structure_before_relaxing_made_from_the_r2scan_host": {"lattice_angstrom": [[11.689, 0.413, 0.108], [0.408, 12.159, -0.186], [0.103, -0.189, 11.283]], "positions_angstrom": {"O1": [3.26, 4.94, 6.33], "O2": [4.18, 8.96, 10.59], "O3": [10.74, 4.18, 10.02], "O4": [5.55, 7.62, 1.23], "O5": [5.64, 3.93, 7.05], "O6": [0.35, 11.66, 9.03], "O7": [6.47, 4.13, 11.32], "O8": [8.82, 3.0, 3.57], "O9": [9.01, 12.42, 3.95], "O10": [1.46, 7.11, 0.15], "O11": [7.77, 5.45, 6.95], "O12": [10.88, 8.06, 4.29], "O13": [7.81, 9.71, 9.44], "O14": [1.95, 4.43, 10.61], "O15": [10.85, 7.01, 6.99], "O16": [8.89, 3.19, 0.95], "O17": [8.99, 0.51, 8.38], "O18": [0.44, 1.87, 5.2], "O19": [8.43, 5.95, 0.67], "O20": [6.99, 1.53, 10.5], "O21": [9.34, 10.75, 6.12], "O22": [8.94, 6.04, 4.64], "O23": [5.22, 1.36, 7.02], "O24": [9.99, 0.0, 0.33], "O25": [1.69, 9.09, 3.88], "O26": [10.62, 7.76, 0.66], "O27": [4.15, 11.23, 5.41], "O28": [8.18, 9.56, 4.22], "O29": [6.61, 2.47, 1.99], "O30": [1.73, 1.72, 9.94], "O31": [3.09, 8.32, 1.69], "O32": [6.19, 5.41, 9.15], "O33": [1.6, 1.04, 2.68], "O34": [4.72, 3.92, 3.41], "O35": [8.31, 3.49, 9.14], "O36": [-0.43, -0.4, 6.59], "O37": [5.25, 12.32, 0.53], "O38": [4.53, 6.67, 3.9], "O39": [9.64, 10.31, 2.04], "O40": [8.12, 8.68, 0.53], "O41": [9.12, 7.38, 9.28], "O42": [6.41, 10.2, 6.38], "O43": [9.87, 3.98, 5.93], "O44": [3.16, 2.78, 8.02], "O45": [11.67, 6.57, 9.51], "O46": [6.04, 2.11, 4.54], "O47": [1.32, 6.47, 2.78], "O48": [2.12, 3.72, 2.27], "O49": [3.59, 11.19, 2.5], "O50": [4.33, 10.13, 8.07], "O51": [3.75, 5.55, 1.47], "O52": [4.48, 1.19, 9.74], "O53": [6.17, 12.07, 3.06], "O54": [6.7, 7.77, 7.94], "O55": [3.46, 1.34, 4.48], "O56": [1.02, 9.96, -0.29], "O57": [2.28, 9.59, 6.5], "O58": [5.37, 9.34, 3.53], "O59": [10.89, 2.61, 7.91], "O60": [13.44, 7.4, 5.84], "O61": [10.43, 5.86, 2.52], "O62": [10.73, 1.4, 2.59], "O63": [6.58, 7.69, 5.28], "O64": [7.82, 2.35, 6.4], "O65": [0.48, 2.58, 0.81], "O66": [7.73, 11.53, 0.38], "O67": [3.0, 11.38, 9.91], "Te68": [7.51, 4.32, 1.57], "Te69": [2.09, 5.96, 7.38], "Te70": [4.98, 1.97, 2.93], "Te71": [4.38, 9.57, 6.23], "Te72": [6.7, 0.92, 5.91], "Te73": [9.26, 10.42, 0.15], "Te74": [0.16, 5.71, -0.1], "Te75": [0.6, 11.78, -0.38], "Te76": [10.84, 6.19, 4.36], "Te77": [8.11, 4.29, 5.34], "Te78": [9.74, 10.68, 4.1], "Te79": [10.57, 11.31, 7.82], "Te80": [9.13, 7.36, 1.74], "Te81": [5.95, 5.99, 7.35], "Te82": [7.79, 8.96, 6.11], "Te83": [2.77, 12.04, 4.05], "Te84": [2.89, 9.55, 9.37], "Te85": [10.13, 6.02, 8.36], "Te86": [2.26, 3.03, 0.23], "Te87": [6.46, 3.32, 9.58], "Te88": [9.98, 2.54, 9.64], "Te89": [4.12, 3.04, 6.4], "Te90": [8.81, 1.54, 2.38], "Te91": [10.5, 1.92, 6.14], "Te92": [3.95, 7.2, 0.35], "Te93": [7.35, 7.98, 9.83], "Te94": [6.05, 7.59, 3.32], "Te95": [1.2, 8.15, 1.98], "Te96": [6.43, 12.06, 10.26], "Te97": [5.39, 10.77, 1.97], "Te98": [0.35, 2.43, 2.8], "Te99": [0.9, 8.7, 5.53], "Te100": [2.93, 0.85, 8.75], "Te101": [3.2, 5.15, 3.25], "C102": [3.32, 7.07, 8.17]}}, "gap_in_hse06_ev": 3.94, "gap_in_r2scan_ev": 3.1, "levels": [{"charges": "+2/+1", "above_valence_edge_in_hse06_ev": 2.68, "below_conduction_edge_in_hse06_ev": 1.27, "above_valence_edge_in_r2scan_ev": 2.48, "notes_on_hse06": ["Here a carrier lies mainly on the film's atoms beyond the defect's first neighbours at charge +1, in a trap that the film has anyway or that the defect made."]}, {"charges": "+1/0", "above_valence_edge_in_hse06_ev": 1.86, "below_conduction_edge_in_hse06_ev": 2.08, "above_valence_edge_in_r2scan_ev": 0.89, "notes_on_hse06": ["Here a carrier lies mainly on the film's atoms beyond the defect's first neighbours at charge +1, in a trap that the film has anyway or that the defect made."]}, {"charges": "0/−1", "above_valence_edge_in_hse06_ev": 3.16, "below_conduction_edge_in_hse06_ev": 0.78, "above_valence_edge_in_r2scan_ev": 2.64, "notes_on_hse06": ["Here a carrier lies mainly on the film's atoms beyond the defect's first neighbours at charge −1, in a trap that the film has anyway or that the defect made."]}, {"charges": "−1/−2", "above_valence_edge_in_hse06_ev": 1.93, "below_conduction_edge_in_hse06_ev": 2.01, "above_valence_edge_in_r2scan_ev": 1.5, "notes_on_hse06": ["Here a carrier lies mainly on the film's atoms beyond the defect's first neighbours at charge −1 and −2, in a trap that the film has anyway or that the defect made."]}, {"charges": "+2/0", "above_valence_edge_in_hse06_ev": 2.27, "below_conduction_edge_in_hse06_ev": 1.67, "above_valence_edge_in_r2scan_ev": 1.68}, {"charges": "0/−2", "above_valence_edge_in_hse06_ev": 2.55, "below_conduction_edge_in_hse06_ev": 1.39, "above_valence_edge_in_r2scan_ev": 2.07, "notes_on_hse06": ["Here a carrier lies mainly on the film's atoms beyond the defect's first neighbours at charge −2, in a trap that the film has anyway or that the defect made."]}], "vertical_levels": [{"from_charge": "0", "to_charge": "+1", "above_valence_edge_in_hse06_ev": 0.58, "below_conduction_edge_in_hse06_ev": 3.37}], "states_in_hse06": [{"charge": "+2", "unpaired_electrons": 0, "carriers": "on or beside the defect", "lowest_of_the_charges_tried_at_fermi_levels": "below 2.27 eV", "formation_energy_in_r2scan_ev": -0.42, "correction_included_in_hse06_ev": 0.17, "bonds_of_the_added_C": "O at 1.22, O at 1.31, Te at 2.16 Å", "new_bonds_between_anions": ["O32–C102 at 1.22 Å", "O60–C102 at 1.31 Å"], "unpaired_electrons_tried_in_either_method": [0, 2], "starts": {"HSE06": 2, "r²SCAN": 26}, "largest_force_ev_per_angstrom": 0.026, "relaxed_positions_of_atoms_that_moved_over_0.15_angstrom": {"O1": [2.47, 4.5, 5.86], "O2": [3.93, 8.9, 11.23], "O3": [10.63, 4.63, 9.83], "O4": [5.72, 7.58, 1.56], "O5": [5.13, 4.06, 6.81], "O7": [6.31, 3.93, 11.09], "O8": [9.28, 3.22, 3.42], "O9": [9.3, 12.53, 4.01], "O10": [1.41, 7.21, 0.63], "O11": [7.49, 5.39, 6.58], "O12": [9.97, 8.37, 3.68], "O13": [6.68, 8.19, 8.18], "O14": [2.19, 4.63, 10.87], "O15": [9.36, 7.39, 6.44], "O16": [8.9, 3.41, 0.45], "O17": [9.4, 0.48, 7.24], "O18": [1.28, 1.8, 4.73], "O19": [8.04, 6.09, 0.19], "O20": [6.82, 1.43, 10.44], "O21": [10.97, 10.32, 5.52], "O22": [8.51, 5.91, 3.76], "O23": [6.49, 1.46, 7.81], "O25": [1.83, 9.15, 4.3], "O26": [10.43, 7.76, -0.15], "O27": [4.28, 12.07, 6.98], "O28": [8.26, 10.11, 4.92], "O29": [7.07, 2.14, 2.68], "O30": [1.73, 1.93, 10.17], "O31": [3.21, 7.86, 2.31], "O32": [3.56, 6.84, 8.28], "O33": [1.84, 1.3, 2.38], "O34": [4.45, 3.84, 4.18], "O35": [8.22, 3.37, 9.04], "O36": [0.15, 0.03, 6.7], "O38": [5.27, 6.5, 4.24], "O39": [9.5, 9.83, 1.24], "O40": [7.99, 8.68, -0.49], "O41": [8.56, 6.58, 8.98], "O42": [6.48, 10.52, 6.95], "O43": [9.66, 4.54, 5.65], "O45": [12.36, 6.85, 9.45], "O46": [5.93, 1.78, 5.05], "O47": [0.8, 6.89, 3.35], "O48": [2.15, 3.97, 2.72], "O49": [3.47, 11.03, 2.32], "O50": [4.36, 9.87, 8.67], "O51": [4.16, 5.34, 1.84], "O53": [6.28, 11.83, 2.99], "O54": [6.03, 5.56, 8.77], "O55": [3.75, 0.67, 4.41], "O56": [0.89, 9.95, -0.19], "O57": [1.29, 9.66, 7.06], "O58": [5.29, 9.42, 3.67], "O59": [10.69, 2.87, 7.9], "O60": [14.37, 7.92, 6.49], "O61": [10.37, 6.29, 2.0], "O62": [11.03, 1.43, 2.9], "O63": [6.68, 8.11, 5.67], "O64": [8.33, 2.42, 6.03], "O65": [0.52, 2.98, 1.02], "O66": [7.73, 11.49, -0.03], "O67": [2.76, 11.25, 10.16], "Te68": [7.52, 4.49, 1.07], "Te69": [1.14, 5.26, 7.75], "Te70": [5.34, 1.53, 3.22], "Te71": [4.59, 10.28, 6.84], "Te72": [7.22, 0.88, 6.2], "Te73": [9.33, 10.64, -0.44], "Te74": [0.2, 5.9, -0.24], "Te76": [10.43, 6.53, 3.82], "Te77": [8.11, 4.19, 4.64], "Te78": [9.83, 10.38, 3.99], "Te79": [11.34, 11.25, 7.56], "Te80": [8.97, 7.8, 1.02], "Te81": [5.66, 5.88, 6.97], "Te82": [7.84, 9.08, 6.76], "Te83": [2.47, 12.3, 3.72], "Te84": [2.77, 9.37, 9.86], "Te85": [9.34, 5.78, 7.37], "Te86": [2.3, 3.16, 0.38], "Te87": [6.37, 2.9, 9.3], "Te88": [9.95, 2.96, 9.86], "Te89": [3.64, 3.06, 6.03], "Te90": [9.09, 1.46, 2.62], "Te91": [10.44, 1.87, 6.37], "Te92": [4.11, 7.01, 0.81], "Te93": [6.97, 7.15, 9.76], "Te94": [6.36, 7.85, 3.64], "Te95": [1.36, 8.31, 2.28], "Te96": [6.15, 12.0, 10.22], "Te97": [5.22, 10.57, 1.98], "Te98": [0.52, 2.65, 3.04], "Te99": [0.94, 8.36, 5.69], "Te100": [2.72, 1.04, 8.73], "Te101": [3.33, 5.21, 3.58], "C102": [2.66, 6.76, 7.45]}}, {"charge": "+1", "unpaired_electrons": 1, "carriers": "some trapped elsewhere in the film", "formation_energy_in_r2scan_ev": 2.05, "correction_included_in_hse06_ev": 0.13, "bonds_of_the_added_C": "O at 1.21, O at 1.31, Te at 2.16 Å", "new_bonds_between_anions": ["O32–C102 at 1.21 Å", "O60–C102 at 1.31 Å"], "atoms_with_most_spin": [{"atom": "Te85", "spin": 0.55, "from_the_added_atom_angstrom": 5.1, "bonds": "O at 1.93, O at 1.99, O at 2.30 Å"}, {"atom": "Te69", "spin": 0.11, "from_the_added_atom_angstrom": 2.2, "bonds": "O at 2.07, C at 2.16, O at 2.38 Å"}], "other_minima": [{"uncorrected_energy_over_this_in_hse06_ev": 0.65, "unpaired_electrons": 1, "carriers": "on or beside the defect"}], "unpaired_electrons_tried_in_either_method": [1, 3], "starts": {"HSE06": 2, "r²SCAN": 33}, "largest_force_ev_per_angstrom": 0.037, "relaxed_positions_of_atoms_that_moved_over_0.15_angstrom": {"O1": [2.42, 4.5, 5.89], "O2": [4.0, 8.93, 11.23], "O3": [10.58, 4.67, 9.81], "O4": [5.79, 7.6, 1.63], "O5": [4.98, 4.01, 6.97], "O7": [6.4, 4.06, 11.07], "O8": [9.38, 3.2, 3.4], "O9": [9.35, 12.57, 4.1], "O10": [1.45, 7.18, 0.69], "O11": [7.23, 5.39, 6.12], "O12": [10.12, 8.4, 3.68], "O13": [6.81, 8.43, 8.37], "O14": [2.16, 4.62, 10.88], "O15": [9.15, 7.43, 6.48], "O16": [8.93, 3.39, 0.45], "O17": [9.39, 0.51, 7.29], "O18": [1.35, 1.79, 4.76], "O19": [8.19, 6.1, 0.27], "O20": [6.73, 1.5, 10.52], "O21": [10.97, 10.31, 5.59], "O22": [8.56, 5.96, 3.73], "O23": [6.51, 1.47, 7.88], "O25": [1.88, 9.18, 4.36], "O26": [10.48, 7.86, 0.0], "O27": [4.27, 12.17, 6.99], "O28": [8.29, 10.05, 4.86], "O29": [7.12, 2.13, 2.67], "O30": [1.67, 1.92, 10.18], "O31": [3.26, 7.91, 2.33], "O32": [3.54, 7.0, 8.47], "O33": [1.89, 1.3, 2.39], "O34": [4.49, 3.92, 4.26], "O35": [8.25, 3.32, 9.06], "O36": [0.13, 0.05, 6.73], "O38": [5.19, 6.63, 4.29], "O39": [9.43, 9.89, 1.33], "O40": [7.95, 8.68, -0.31], "O41": [8.81, 6.86, 9.11], "O42": [6.49, 10.62, 6.98], "O43": [9.69, 4.57, 5.63], "O44": [2.88, 2.65, 7.89], "O45": [12.36, 6.91, 9.49], "O46": [5.97, 1.79, 5.09], "O47": [0.92, 6.87, 3.44], "O48": [2.2, 3.94, 2.74], "O49": [3.5, 11.04, 2.31], "O50": [4.35, 9.99, 8.68], "O51": [4.21, 5.37, 1.88], "O52": [4.27, 1.24, 9.73], "O53": [6.33, 11.87, 2.96], "O54": [6.31, 5.67, 8.53], "O55": [3.8, 0.63, 4.41], "O56": [0.9, 9.95, -0.12], "O57": [1.3, 9.69, 7.12], "O58": [5.31, 9.5, 3.7], "O59": [10.7, 2.9, 7.91], "O60": [14.46, 8.01, 6.6], "O61": [10.51, 6.26, 2.07], "O62": [11.12, 1.36, 2.94], "O63": [6.57, 8.21, 5.81], "O64": [8.34, 2.45, 6.11], "O65": [0.51, 2.98, 1.06], "O66": [7.7, 11.51, -0.08], "O67": [2.77, 11.28, 10.27], "Te68": [7.6, 4.5, 1.1], "Te69": [1.21, 5.34, 7.76], "Te70": [5.4, 1.56, 3.26], "Te71": [4.62, 10.37, 6.85], "Te72": [7.25, 0.9, 6.26], "Te73": [9.29, 10.61, -0.39], "Te74": [0.21, 5.95, -0.21], "Te76": [10.48, 6.52, 3.89], "Te77": [8.12, 4.27, 4.65], "Te78": [9.88, 10.38, 4.02], "Te79": [11.34, 11.27, 7.6], "Te80": [8.99, 7.82, 1.13], "Te81": [5.57, 5.83, 6.8], "Te82": [7.9, 9.09, 6.82], "Te83": [2.52, 12.29, 3.72], "Te84": [2.81, 9.42, 9.89], "Te85": [9.48, 5.85, 7.53], "Te86": [2.27, 3.14, 0.37], "Te87": [6.4, 2.95, 9.31], "Te88": [9.99, 2.96, 9.87], "Te89": [3.56, 3.03, 6.06], "Te90": [9.15, 1.46, 2.68], "Te91": [10.4, 1.9, 6.38], "Te92": [4.19, 7.04, 0.86], "Te93": [7.08, 7.16, 9.74], "Te94": [6.36, 7.93, 3.77], "Te95": [1.39, 8.28, 2.33], "Te96": [6.11, 12.05, 10.2], "Te97": [5.26, 10.6, 1.97], "Te98": [0.54, 2.62, 3.08], "Te99": [1.0, 8.38, 5.75], "Te100": [2.66, 0.98, 8.75], "Te101": [3.32, 5.22, 3.6], "C102": [2.73, 6.86, 7.58]}}, {"charge": "0", "unpaired_electrons": 0, "carriers": "on or beside the defect", "lowest_of_the_charges_tried_at_fermi_levels": "above 2.27 eV and below 2.55 eV", "formation_energy_in_r2scan_ev": 2.95, "bonds_of_the_added_C": "O at 1.19, Te at 2.10, Te at 2.22 Å", "new_bonds_between_anions": ["O32–C102 at 1.19 Å"], "other_minima": [{"uncorrected_energy_over_this_in_hse06_ev": 0.27, "unpaired_electrons": 0}, {"uncorrected_energy_over_this_in_hse06_ev": 0.41, "unpaired_electrons": 0, "carriers": "some trapped elsewhere in the film"}, {"uncorrected_energy_over_this_in_hse06_ev": 0.73, "unpaired_electrons": 0, "carriers": "some trapped elsewhere in the film"}], "unpaired_electrons_tried_in_either_method": [0, 2], "starts": {"HSE06": 4, "r²SCAN": 39}, "largest_force_ev_per_angstrom": 0.053, "relaxed_positions_of_atoms_that_moved_over_0.15_angstrom": {"O1": [2.63, 4.53, 5.97], "O2": [3.93, 8.91, 11.14], "O3": [10.64, 4.58, 9.89], "O4": [5.76, 7.62, 1.49], "O5": [5.13, 3.9, 6.82], "O7": [6.39, 3.98, 11.04], "O8": [9.21, 3.28, 3.39], "O9": [9.25, 12.63, 4.04], "O10": [1.48, 7.17, 0.63], "O11": [7.7, 5.27, 6.62], "O12": [10.12, 8.45, 3.6], "O13": [6.83, 8.37, 8.26], "O14": [2.22, 4.56, 10.86], "O15": [9.36, 7.46, 6.48], "O16": [8.9, 3.34, 0.46], "O17": [9.42, 0.47, 7.19], "O18": [1.35, 1.83, 4.74], "O19": [8.13, 6.05, 0.24], "O20": [6.76, 1.43, 10.44], "O21": [10.94, 10.4, 5.5], "O22": [8.54, 6.05, 3.91], "O23": [6.55, 1.44, 7.82], "O25": [1.9, 9.18, 4.16], "O26": [10.48, 7.73, -0.1], "O27": [4.36, 12.16, 7.11], "O28": [8.26, 10.06, 4.77], "O29": [7.01, 2.12, 2.54], "O30": [1.68, 1.9, 10.15], "O31": [3.27, 7.88, 2.27], "O32": [3.43, 6.75, 9.18], "O33": [1.87, 1.31, 2.4], "O34": [4.49, 3.82, 4.15], "O35": [8.28, 3.31, 9.04], "O36": [0.17, 0.05, 6.63], "O38": [5.3, 6.48, 4.09], "O39": [9.46, 9.84, 1.2], "O40": [8.04, 8.6, -0.5], "O41": [8.57, 6.44, 8.99], "O42": [6.47, 10.54, 6.86], "O43": [9.85, 4.52, 5.58], "O44": [3.02, 2.63, 7.86], "O45": [12.37, 6.77, 9.46], "O46": [5.98, 1.73, 5.02], "O47": [0.91, 6.84, 3.35], "O48": [2.2, 3.96, 2.69], "O49": [3.45, 11.03, 2.28], "O50": [4.34, 9.78, 8.51], "O51": [4.21, 5.34, 1.78], "O52": [4.26, 1.22, 9.75], "O53": [6.29, 11.8, 2.95], "O54": [5.92, 5.68, 8.62], "O55": [3.74, 0.51, 4.47], "O56": [0.88, 9.92, -0.28], "O57": [1.48, 9.8, 6.96], "O58": [5.28, 9.43, 3.65], "O59": [10.72, 2.84, 7.93], "O60": [14.98, 8.3, 6.35], "O61": [10.41, 6.23, 2.09], "O62": [11.06, 1.45, 2.99], "O63": [6.65, 8.11, 5.66], "O64": [8.36, 2.46, 6.09], "O65": [0.52, 2.95, 1.04], "O66": [7.68, 11.44, -0.14], "O67": [2.78, 11.22, 10.1], "Te68": [7.55, 4.46, 1.09], "Te69": [1.34, 5.22, 7.79], "Te70": [5.37, 1.5, 3.21], "Te71": [4.57, 10.35, 6.73], "Te72": [7.3, 0.87, 6.2], "Te73": [9.3, 10.61, -0.49], "Te74": [0.26, 5.88, -0.19], "Te76": [10.49, 6.6, 3.88], "Te77": [8.12, 4.34, 4.82], "Te78": [9.88, 10.41, 3.95], "Te79": [11.42, 11.16, 7.38], "Te80": [8.99, 7.77, 1.02], "Te81": [5.03, 5.82, 6.98], "Te82": [7.86, 9.1, 6.68], "Te83": [2.46, 12.27, 3.72], "Te84": [2.76, 9.34, 9.77], "Te85": [9.39, 5.78, 7.34], "Te87": [6.43, 2.9, 9.26], "Te88": [10.0, 2.91, 9.88], "Te89": [3.64, 2.95, 6.0], "Te90": [9.11, 1.54, 2.66], "Te91": [10.45, 1.88, 6.36], "Te92": [4.14, 7.05, 0.76], "Te93": [6.98, 7.13, 9.67], "Te94": [6.39, 7.87, 3.64], "Te95": [1.4, 8.31, 2.33], "Te96": [6.08, 12.01, 10.18], "Te97": [5.2, 10.55, 1.96], "Te98": [0.55, 2.66, 3.06], "Te99": [1.58, 8.24, 5.77], "Te100": [2.68, 0.96, 8.7], "Te101": [3.42, 5.21, 3.51], "C102": [3.22, 6.05, 8.24]}}, {"charge": "−1", "unpaired_electrons": 1, "carriers": "some trapped elsewhere in the film", "formation_energy_in_r2scan_ev": 5.58, "correction_included_in_hse06_ev": 0.21, "bonds_of_the_added_C": "O at 1.21, O at 1.24, Te at 2.24 Å", "new_bonds_between_anions": ["O32–C102 at 1.21 Å", "O60–C102 at 1.24 Å"], "shortest_new_or_shortened_unbridged_contacts_between_the_films_cations": ["Te81–Te87 at 2.85 Å"], "atoms_with_most_spin": [{"atom": "Te69", "spin": 0.67, "from_the_added_atom_angstrom": 2.2, "bonds": "O at 2.07, C at 2.24, O at 2.27 Å"}], "trapped_pairs": [{"what": "a pair of electrons", "mainly_on": [{"atom": "Te81", "share": 0.58, "from_the_added_atom_angstrom": 3.6, "bonds": "O at 2.18, O at 2.23, Te at 2.85 Å"}]}, {"what": "a pair of electrons", "mainly_on": [{"atom": "Te81", "share": 0.39, "from_the_added_atom_angstrom": 3.6, "bonds": "O at 2.18, O at 2.23, Te at 2.85 Å"}, {"atom": "Te87", "share": 0.17, "from_the_added_atom_angstrom": 5.6, "bonds": "O at 1.93, O at 2.04, O at 2.12, O at 2.24, Te at 2.85 Å"}]}], "other_minima": [{"uncorrected_energy_over_this_in_hse06_ev": 0.74, "unpaired_electrons": 1, "carriers": "on or beside the defect"}], "unpaired_electrons_tried_in_either_method": [1], "starts": {"HSE06": 3, "r²SCAN": 39}, "largest_force_ev_per_angstrom": 0.022, "relaxed_positions_of_atoms_that_moved_over_0.15_angstrom": {"O1": [2.63, 4.24, 6.08], "O2": [3.53, 9.09, 11.29], "O3": [10.36, 4.47, 9.86], "O4": [5.55, 7.82, 1.37], "O5": [4.38, 4.08, 8.09], "O6": [-1.32, 11.82, 11.64], "O7": [6.63, 3.89, 10.77], "O8": [8.62, 3.24, 3.21], "O9": [9.37, 12.39, 3.71], "O10": [1.56, 7.06, 0.58], "O11": [8.43, 5.18, 7.03], "O12": [10.69, 8.11, 3.81], "O14": [2.35, 4.41, 10.52], "O15": [10.17, 7.28, 6.38], "O16": [8.76, 3.02, 0.68], "O17": [8.6, -0.49, 7.12], "O18": [0.69, 2.04, 5.2], "O19": [8.48, 5.76, 0.47], "O20": [6.84, 0.88, 10.27], "O21": [11.29, 10.33, 6.24], "O22": [8.93, 5.82, 4.15], "O23": [6.15, 1.45, 7.29], "O24": [11.43, -0.82, 2.81], "O25": [1.65, 9.09, 4.31], "O26": [10.62, 7.6, 0.21], "O27": [4.01, 11.42, 5.56], "O28": [8.23, 9.98, 4.44], "O29": [6.4, 2.43, 1.74], "O31": [3.14, 8.04, 2.3], "O32": [3.58, 7.3, 8.56], "O33": [1.59, 1.19, 2.79], "O34": [5.0, 3.95, 3.62], "O35": [8.44, 2.53, 8.89], "O36": [-0.64, -0.02, 8.11], "O37": [4.95, 12.38, 0.65], "O38": [5.22, 6.56, 3.88], "O39": [9.31, 10.01, 1.98], "O40": [8.16, 8.44, 0.25], "O41": [8.93, 7.22, 8.91], "O42": [6.38, 10.49, 6.33], "O43": [10.14, 3.79, 5.35], "O44": [2.95, 1.85, 7.42], "O45": [12.42, 6.75, 9.41], "O46": [6.24, 2.06, 4.52], "O47": [1.29, 6.46, 3.41], "O48": [2.47, 3.72, 2.82], "O49": [3.43, 11.28, 2.81], "O50": [4.34, 10.75, 8.16], "O51": [3.94, 5.52, 1.65], "O52": [4.19, 0.88, 9.64], "O54": [6.57, 8.29, 7.72], "O55": [3.46, 1.55, 4.67], "O56": [0.6, 10.07, -0.01], "O57": [2.16, 9.71, 6.96], "O58": [5.4, 9.46, 3.67], "O59": [10.92, 3.04, 7.75], "O60": [14.82, 7.55, 6.47], "O61": [10.73, 5.88, 2.25], "O62": [10.72, 1.82, 2.39], "O63": [6.87, 7.87, 5.27], "O64": [8.37, 2.19, 5.94], "O65": [0.82, 2.92, 0.92], "O66": [7.29, 11.15, 0.51], "O67": [2.62, 11.32, 10.16], "Te68": [7.32, 4.18, 1.17], "Te69": [1.79, 5.02, 7.8], "Te71": [4.48, 9.89, 6.51], "Te72": [7.08, 0.81, 5.8], "Te73": [8.83, 10.22, 0.02], "Te74": [0.37, 5.84, -0.27], "Te75": [0.38, 11.93, 1.0], "Te76": [10.85, 6.29, 4.15], "Te77": [8.27, 4.1, 4.9], "Te78": [9.92, 10.59, 3.68], "Te79": [10.46, 11.04, 7.85], "Te80": [9.27, 7.13, 1.46], "Te81": [6.28, 5.04, 7.61], "Te82": [7.78, 9.2, 6.22], "Te83": [2.68, 12.3, 4.29], "Te84": [2.14, 9.51, 10.13], "Te85": [9.94, 6.07, 7.74], "Te86": [2.47, 2.92, -0.05], "Te87": [6.53, 2.66, 9.14], "Te88": [10.23, 2.7, 9.56], "Te90": [8.86, 1.54, 2.09], "Te91": [10.73, 2.09, 6.09], "Te92": [3.89, 7.26, 0.69], "Te93": [7.21, 7.89, 9.42], "Te94": [6.39, 7.88, 3.33], "Te95": [1.23, 8.11, 2.56], "Te96": [5.92, 11.74, 10.33], "Te97": [5.15, 10.82, 2.12], "Te98": [0.78, 2.87, 2.9], "Te99": [1.05, 8.59, 6.02], "Te100": [2.62, 0.32, 8.71], "Te101": [3.66, 5.27, 3.52], "C102": [3.1, 6.82, 7.55]}}, {"charge": "−2", "unpaired_electrons": 0, "carriers": "some trapped elsewhere in the film", "lowest_of_the_charges_tried_at_fermi_levels": "above 2.55 eV", "formation_energy_in_r2scan_ev": 7.08, "correction_included_in_hse06_ev": 0.44, "bonds_of_the_added_C": "O at 1.22, O at 1.27, Te at 2.19 Å", "new_bonds_between_anions": ["O32–C102 at 1.22 Å", "O60–C102 at 1.27 Å"], "shortest_new_or_shortened_unbridged_contacts_between_the_films_cations": ["Te81–Te87 at 2.84 Å"], "trapped_pairs": [{"what": "a pair of electrons", "mainly_on": [{"atom": "Te81", "share": 0.56, "from_the_added_atom_angstrom": 3.8, "bonds": "O at 2.11, O at 2.35, Te at 2.84 Å"}]}, {"what": "a pair of electrons", "mainly_on": [{"atom": "Te81", "share": 0.36, "from_the_added_atom_angstrom": 3.8, "bonds": "O at 2.11, O at 2.35, Te at 2.84 Å"}, {"atom": "Te87", "share": 0.16, "from_the_added_atom_angstrom": 5.8, "bonds": "O at 1.93, O at 2.10, O at 2.11, O at 2.17, Te at 2.84 Å"}]}], "other_minima": [{"uncorrected_energy_over_this_in_hse06_ev": 0.78, "unpaired_electrons": 0, "carriers": "on or beside the defect"}], "unpaired_electrons_tried_in_either_method": [0], "starts": {"HSE06": 2, "r²SCAN": 21}, "largest_force_ev_per_angstrom": 0.028, "relaxed_positions_of_atoms_that_moved_over_0.15_angstrom": {"O1": [2.64, 4.27, 5.93], "O2": [3.63, 9.09, 11.17], "O3": [10.44, 4.43, 9.86], "O4": [5.55, 7.79, 1.36], "O5": [4.44, 4.08, 8.07], "O6": [-1.29, 11.76, 11.51], "O7": [6.57, 3.87, 10.8], "O8": [8.63, 3.18, 3.25], "O9": [9.37, 12.4, 3.75], "O10": [1.57, 7.07, 0.49], "O11": [8.52, 5.17, 6.91], "O12": [10.68, 8.09, 3.75], "O14": [2.35, 4.44, 10.61], "O15": [10.0, 7.52, 6.52], "O16": [8.76, 3.04, 0.69], "O17": [8.62, -0.46, 7.16], "O18": [0.7, 1.94, 5.21], "O19": [8.46, 5.74, 0.44], "O20": [6.83, 0.89, 10.25], "O21": [11.28, 10.35, 6.13], "O22": [8.96, 5.8, 4.15], "O23": [6.2, 1.41, 7.36], "O24": [11.37, -0.88, 2.72], "O25": [1.63, 9.05, 4.21], "O26": [10.61, 7.61, 0.21], "O27": [3.93, 11.42, 5.65], "O28": [8.22, 10.0, 4.47], "O29": [6.44, 2.4, 1.79], "O31": [3.12, 8.05, 2.22], "O32": [3.44, 7.27, 8.38], "O34": [4.97, 3.93, 3.62], "O35": [8.45, 2.55, 8.92], "O36": [-0.55, -0.05, 8.05], "O37": [4.96, 12.36, 0.61], "O38": [5.16, 6.56, 3.9], "O39": [9.21, 10.03, 1.98], "O40": [8.12, 8.43, 0.27], "O41": [8.72, 7.03, 9.0], "O42": [6.3, 10.49, 6.34], "O43": [10.19, 3.74, 5.3], "O44": [2.87, 1.93, 7.43], "O45": [12.31, 6.77, 9.34], "O46": [6.22, 2.03, 4.57], "O47": [1.25, 6.44, 3.28], "O48": [2.45, 3.7, 2.71], "O49": [3.46, 11.24, 2.81], "O50": [4.23, 10.59, 8.22], "O51": [3.96, 5.51, 1.62], "O52": [4.21, 0.88, 9.57], "O54": [6.49, 8.29, 7.72], "O55": [3.45, 1.5, 4.65], "O56": [0.69, 10.01, -0.07], "O57": [2.09, 9.68, 6.88], "O58": [5.41, 9.44, 3.65], "O59": [10.92, 3.01, 7.73], "O60": [14.66, 7.62, 6.3], "O61": [10.72, 5.81, 2.22], "O62": [10.74, 1.8, 2.35], "O63": [6.86, 7.87, 5.28], "O64": [8.37, 2.2, 6.0], "O65": [0.79, 2.86, 0.89], "O66": [7.28, 11.15, 0.45], "O67": [2.61, 11.38, 10.16], "Te68": [7.3, 4.18, 1.17], "Te69": [1.54, 5.09, 7.58], "Te71": [4.39, 9.84, 6.53], "Te72": [7.12, 0.8, 5.84], "Te73": [8.82, 10.19, 0.0], "Te74": [0.38, 5.83, -0.35], "Te75": [0.37, 11.84, 0.9], "Te76": [10.89, 6.27, 4.06], "Te77": [8.31, 4.13, 4.96], "Te78": [9.89, 10.59, 3.67], "Te79": [10.53, 11.01, 7.78], "Te80": [9.24, 7.12, 1.42], "Te81": [6.27, 5.02, 7.57], "Te82": [7.72, 9.22, 6.24], "Te83": [2.67, 12.26, 4.28], "Te84": [2.25, 9.55, 10.02], "Te85": [9.91, 6.17, 7.73], "Te86": [2.47, 2.94, -0.03], "Te87": [6.54, 2.64, 9.1], "Te88": [10.26, 2.68, 9.54], "Te89": [3.99, 3.07, 6.49], "Te90": [8.87, 1.59, 2.12], "Te91": [10.73, 2.04, 6.08], "Te92": [3.9, 7.23, 0.64], "Te93": [7.09, 7.9, 9.43], "Te94": [6.37, 7.84, 3.35], "Te95": [1.21, 8.11, 2.46], "Te96": [5.94, 11.73, 10.3], "Te97": [5.16, 10.79, 2.1], "Te98": [0.76, 2.81, 2.85], "Te99": [1.03, 8.52, 5.92], "Te100": [2.6, 0.39, 8.71], "Te101": [3.62, 5.23, 3.48], "C102": [2.9, 6.8, 7.4]}}]}